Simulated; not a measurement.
{"material": "amorphous Zr₀.₆Pr₀.₄O₁.₈ on monolayer WSe₂", "family": "amorphous insulators on monolayer channels", "design": {"channel": "WSe2", "host": "Zr", "guest": "Pr", "share": 0.4, "nitrogen": 0}, "what": "one periodic stack of amorphous Zr₀.₆Pr₀.₄O₁.₈ and monolayer WSe₂, with two interfaces", "formula": "Pr16W12Zr24H8O76Se24", "method": "A stack is periodic, with one perfect trigonal prismatic sheet of 12 formula units between the two faces of a film of the insulator. The film was melted and quenched alone by the learned potential PET-MAD, with every mass set to 25 u, and four hydrogens on each face, which extra anions balance (two H₂O in an oxide). Restraints kept it within 21 Å, the anions apart, and each hydrogen on an anion near its face. That potential, with D3's dispersion, laid the sheet on the film and set the stack's height. Then r²SCAN+rVV10 relaxed its atoms for up to about eight steps at Γ, and r²SCAN at one other k-point lined up the sheet and the film's middle by the potentials at their atoms. The insulator's edges are medians over 6 cells of the glass alone, which PET-MAD quenched and r²SCAN relaxed. They are from PBE0 with 1/ε∞ of exact exchange, in one snapshot of PET-MAD's zero-point and 300 K vibrations. The sheet is cut from the 2H crystal, as r²SCAN+rVV10 relaxes that. Its edges are the free sheet's in HSE06, each moved as spin–orbit coupling moves r²SCAN's. The code is our DFT code, but for the crystal, the spin–orbit shifts and the glass's ε∞, which are VASP's.", "check_against_measurements": {"summary": "This method failed its check, against 20 barriers for holes by photoemission on MoS₂ and WS₂ of one or more layers. A change of insulator was 1.31 eV off (root mean square), where 0.5 was allowed and predicting no change gives 1.28. The values were 1.0 eV off, and the worst, one each of TiO₂ and ZnO, 2.5 eV. Three changes of channel on silica were 0.95 eV off, against 0.57. Six conduction edges by internal photoemission were from 0.4 eV too low to 1.4 eV too high. These figures are from before hydrogen was tethered to the anions in the melt. The channel's gap, which the barrier for electrons subtracts, is unchecked, as are the density, the permittivity and the bonds.", "properties": {}}, "known_limit": "Where our DFT code holds a lanthanide's 4f shell in the core, it uses pslibrary's PAW files with an added f projector. That projector was set by agreement with VASP, so a repeat in VASP isn't wholly independent.", "caveats": ["The barriers rest on the dipoles of the film's faces, which the potential and the assumed amount of hydrogen set, and the standard errors leave that out. The potential feels no long-range field, and nothing keeps a film unpolarised. So a stack's barriers are for the film's middle, between faces whose own can differ by 2 eV. An insulator that is grown on a sheet may meet it quite differently, and its screening of the sheet's gap isn't included.", "A stack has a gap if r²SCAN gives it over 0.3 eV at its one k-point. The others are averaged in, and the mean is unsound if they are the majority.", "The learned potential treated Pr as La. DFT has Pr with its 4f shell in the core, so the edges leave out any 4f levels.", "By our own rule, a cell is partly crystallised if its cations' strongest Bragg peak is over half a perfect crystal's. Glassy ones have 0.15 to 0.4 of it, and some lie between.", "The hybrid's gaps of these glasses can miss those of real films by about 2 eV either way. Silica's is 9.9 eV against a measured 8.9 (Afanas'ev and Stesmans, 2000).", "The quick quench leaves defects in some films, such as molecules of water, or silicon with under four anions."], "this_stack": {"electron_barrier_ev": 2.671, "hole_barrier_ev": 1.184, "r2scan_gap_at_one_k_point_ev": 1.942}, "mean_of_all_stacks": {"electron_barrier_ev": 2.228, "hole_barrier_ev": 1.626, "percent_with_a_gap": 100.0}, "partly_crystallised": false, "strongest_bragg_peak_of_the_cations": 0.332, "closest_pair_across_without_hydrogen": {"atoms": "Se–O", "angstrom": 3.09}, "hydrogens_on_no_anion": 0, "oxygens_with_two_or_more_hydrogens": 1, "quench_ps": 15.0, "structure_from_learned_potential": {"lattice_angstrom": [[11.424, 0.0, 0.0], [-5.712, 9.894, 0.0], [0.0, 0.0, 25.319]], "sites_fractional": [["W", 0.1695, 0.6595, 0.0563], ["Se", 0.8374, 0.3259, 0.9922], ["Se", 0.8377, 0.3278, 0.1229], ["W", 0.3371, 0.9951, 0.0563], ["Se", 0.0028, 0.6603, 0.9909], ["Se", 0.0041, 0.6607, 0.1221], ["W", 0.1691, 0.1598, 0.0566], ["Se", 0.8367, 0.8276, 0.9917], ["Se", 0.8377, 0.8271, 0.1228], ["W", 0.3354, 0.493, 0.0564], ["Se", 0.0037, 0.1604, 0.9911], ["Se", 0.0042, 0.1611, 0.1234], ["W", 0.5043, 0.8285, 0.0565], ["Se", 0.1698, 0.493, 0.9906], ["Se", 0.1708, 0.4946, 0.1226], ["W", 0.5046, 0.327, 0.0564], ["Se", 0.17, 0.9945, 0.9908], ["Se", 0.1704, 0.9939, 0.1223], ["W", 0.6719, 0.6607, 0.0572], ["Se", 0.3368, 0.3267, 0.9909], ["Se", 0.3367, 0.3262, 0.1211], ["W", 0.8385, 0.9948, 0.0576], ["Se", 0.5048, 0.6585, 0.9921], ["Se", 0.5036, 0.6615, 0.1214], ["W", 0.6699, 0.1608, 0.0576], ["Se", 0.3361, 0.8273, 0.991], ["Se", 0.3367, 0.8275, 0.1218], ["W", 0.8371, 0.4939, 0.0569], ["Se", 0.5051, 0.1608, 0.9905], ["Se", 0.5028, 0.1605, 0.1227], ["W", 0.0039, 0.8277, 0.0567], ["Se", 0.6711, 0.4945, 0.9912], ["Se", 0.6702, 0.4936, 0.1228], ["W", 0.0048, 0.327, 0.0572], ["Se", 0.674, 0.9973, 0.9923], ["Se", 0.6699, 0.9935, 0.1232], ["O", 0.2465, 0.2237, 0.6124], ["Zr", 0.2242, 0.2267, 0.7444], ["O", 0.7312, 0.9601, 0.3892], ["Zr", 0.6515, 0.8595, 0.5676], ["O", 0.7, 0.4115, 0.301], ["Zr", 0.4737, 0.532, 0.4939], ["O", 0.5149, 0.0944, 0.8345], ["O", 0.1415, 0.8705, 0.3839], ["O", 0.1089, 0.3459, 0.2699], ["O", 0.4446, 0.2134, 0.4351], ["Zr", 0.848, 0.1986, 0.543], ["O", 0.4197, 0.2123, 0.3334], ["O", 0.759, 0.7762, 0.5251], ["O", 0.8153, 0.6547, 0.6385], ["O", 0.8126, 0.0785, 0.2796], ["O", 0.7131, 0.6476, 0.7817], ["Zr", 0.7055, 0.1888, 0.8534], ["Zr", 0.4825, 0.3253, 0.5963], ["Zr", 0.2399, 0.5258, 0.7663], ["O", 0.5232, 0.828, 0.893], ["O", 0.3874, 0.1172, 0.5718], ["O", 0.041, 0.8729, 0.6611], ["O", 0.5768, 0.6866, 0.6963], ["Pr", 0.8971, 0.1758, 0.7492], ["O", 0.4365, 0.5706, 0.7872], ["O", 0.2984, 0.4961, 0.4613], ["Pr", 0.8346, 0.8127, 0.7038], ["Zr", 0.0401, 0.9033, 0.828], ["Zr", 0.5041, 0.0343, 0.6119], ["Zr", 0.4115, 0.5823, 0.6413], ["Zr", 0.6972, 0.5994, 0.3002], ["Zr", 0.2085, 0.0287, 0.6345], ["O", 0.4267, 0.485, 0.2312], ["O", 0.0707, 0.5588, 0.7584], ["Zr", 0.7516, 0.8522, 0.4474], ["O", 0.6027, 0.4928, 0.4511], ["Pr", 0.2253, 0.1137, 0.3955], ["O", 0.124, 0.1966, 0.4626], ["O", 0.3268, 0.6705, 0.7022], ["O", 0.2244, 0.014, 0.4813], ["O", 0.5028, 0.6333, 0.565], ["O", 0.2432, 0.6099, 0.8435], ["O", 0.6533, 0.6959, 0.2494], ["O", 0.6909, 0.4369, 0.7274], ["O", 0.2927, 0.1032, 0.706], ["Pr", 0.3533, 0.8621, 0.8568], ["Zr", 0.5296, 0.8449, 0.7107], ["Pr", 0.3087, 0.4901, 0.3142], ["Pr", 0.7886, 0.4605, 0.4929], ["O", 0.0276, 0.2104, 0.5655], ["O", 0.6444, 0.1913, 0.5007], ["O", 0.4927, 0.8071, 0.6256], ["O", 0.1832, 0.2925, 0.3663], ["O", 0.937, 0.8682, 0.4345], ["O", 0.1543, 0.8603, 0.8685], ["Pr", 0.9417, 0.4969, 0.3517], ["O", 0.523, 0.4887, 0.3414], ["O", 0.2702, 0.4152, 0.6978], ["O", 0.2927, 0.9019, 0.6324], ["Pr", 0.6546, 0.8704, 0.3041], ["O", 0.7544, 0.9974, 0.4987], ["O", 0.7925, 0.4008, 0.8738], ["Zr", 0.0767, 0.7952, 0.4626], ["Pr", 0.5283, 0.1964, 0.7387], ["Zr", 0.1832, 0.162, 0.5309], ["O", 0.0742, 0.9787, 0.5674], ["O", 0.7611, 0.2717, 0.7827], ["O", 0.9664, 0.6978, 0.53], ["Pr", 0.2281, 0.7041, 0.5726], ["Pr", 0.1526, 0.7528, 0.7044], ["Zr", 0.5639, 0.3631, 0.3879], ["O", 0.7901, 0.8804, 0.6183], ["O", 0.7495, 0.7515, 0.354], ["O", 0.4669, 0.8386, 0.7852], ["O", 0.0268, 0.0192, 0.328], ["Pr", 0.8592, 0.5262, 0.7904], ["O", 0.7923, 0.0849, 0.8417], ["O", 0.7272, 0.93, 0.7417], ["O", 0.5511, 0.7215, 0.456], ["O", 0.4326, 0.7243, 0.3327], ["O", 0.5749, 0.2362, 0.6413], ["O", 0.9456, 0.6222, 0.4222], ["O", 0.5315, 0.0158, 0.6927], ["O", 0.0593, 0.6258, 0.6354], ["Pr", 0.824, 0.4525, 0.6389], ["O", 0.9484, 0.3055, 0.6695], ["O", 0.2299, 0.4993, 0.6038], ["O", 0.1569, 0.5276, 0.3817], ["O", 0.0599, 0.1465, 0.694], ["O", 0.7361, 0.36, 0.4017], ["Zr", 0.9606, 0.8329, 0.3549], ["Zr", 0.4376, 0.0622, 0.4894], ["O", 0.6586, 0.4442, 0.5646], ["O", 0.6938, 0.0594, 0.5925], ["Zr", 0.1075, 0.3551, 0.4275], ["O", 0.1351, 0.0841, 0.8005], ["O", 0.9286, 0.2923, 0.4708], ["Pr", 0.7204, 0.1419, 0.4195], ["O", 0.4753, 0.9772, 0.4286], ["O", 0.2097, 0.7387, 0.4822], ["Pr", 0.3643, 0.7357, 0.4181], ["O", 0.9364, 0.2738, 0.3684], ["O", 0.4251, 0.3237, 0.766], ["O", 0.1255, 0.3241, 0.7817], ["O", 0.3783, 0.3389, 0.5276], ["O", 0.868, 0.8953, 0.8589], ["O", 0.4921, 0.4525, 0.6547], ["O", 0.9041, 0.6688, 0.3077], ["O", 0.8711, 0.3747, 0.5635], ["Zr", 0.9923, 0.1864, 0.3113], ["Zr", 0.1075, 0.3064, 0.6383], ["Zr", 0.8982, 0.7913, 0.5807], ["O", 0.9913, 0.7737, 0.7685], ["Zr", 0.5493, 0.5129, 0.7385], ["O", 0.4426, 0.9222, 0.542], ["Pr", 0.6297, 0.7854, 0.8231], ["H", 0.6411, 0.3263, 0.2844], ["H", 0.4128, 0.2484, 0.3], ["H", 0.3903, 0.4495, 0.1965], ["H", 0.5154, 0.5723, 0.2278], ["H", 0.5438, 0.8243, 0.9297], ["H", 0.287, 0.5795, 0.868], ["H", 0.8687, 0.9818, 0.8618], ["H", 0.8101, 0.4367, 0.9092]]}, "structure_after_r2scan": {"lattice_angstrom": [[11.424, 0.0, 0.0], [-5.712, 9.894, 0.0], [0.0, 0.0, 25.319]], "sites_fractional": [["W", 0.1371, 0.6266, 0.0635], ["Se", 0.8038, 0.2928, 0.9987], ["Se", 0.8049, 0.2948, 0.1306], ["W", 0.3033, 0.9613, 0.0635], ["Se", 0.9701, 0.6271, 0.9977], ["Se", 0.9712, 0.6277, 0.1297], ["W", 0.1356, 0.126, 0.0639], ["Se", 0.8038, 0.7949, 0.998], ["Se", 0.8052, 0.7945, 0.1306], ["W", 0.3023, 0.4604, 0.064], ["Se", 0.9702, 0.1272, 0.9981], ["Se", 0.971, 0.1277, 0.1309], ["W", 0.4715, 0.796, 0.0636], ["Se", 0.1367, 0.4598, 0.9976], ["Se", 0.1374, 0.4615, 0.1305], ["W", 0.4714, 0.2946, 0.0639], ["Se", 0.1364, 0.9608, 0.9974], ["Se", 0.1367, 0.9601, 0.1299], ["W", 0.639, 0.6282, 0.0644], ["Se", 0.3033, 0.2935, 0.9981], ["Se", 0.3024, 0.2923, 0.129], ["W", 0.8049, 0.9614, 0.0647], ["Se", 0.4709, 0.626, 0.999], ["Se", 0.4711, 0.6297, 0.1291], ["W", 0.6372, 0.1278, 0.065], ["Se", 0.3039, 0.7946, 0.9975], ["Se", 0.3036, 0.7944, 0.1293], ["W", 0.8039, 0.4608, 0.0641], ["Se", 0.4715, 0.128, 0.998], ["Se", 0.4694, 0.1273, 0.1302], ["W", 0.9705, 0.7943, 0.0637], ["Se", 0.6378, 0.4614, 0.9981], ["Se", 0.638, 0.4611, 0.1304], ["W", 0.9716, 0.2942, 0.0645], ["Se", 0.6402, 0.9644, 0.999], ["Se", 0.6373, 0.9606, 0.1308], ["O", 0.2569, 0.2362, 0.6104], ["Zr", 0.2351, 0.2386, 0.7415], ["O", 0.7448, 0.9709, 0.3859], ["Zr", 0.6598, 0.8717, 0.5646], ["O", 0.704, 0.4157, 0.3012], ["Zr", 0.4837, 0.5436, 0.4913], ["O", 0.5282, 0.1091, 0.8324], ["O", 0.1519, 0.8806, 0.3829], ["O", 0.1224, 0.3477, 0.2658], ["O", 0.4481, 0.2202, 0.4337], ["Zr", 0.858, 0.2107, 0.5412], ["O", 0.4184, 0.2216, 0.3321], ["O", 0.7688, 0.791, 0.5227], ["O", 0.8224, 0.667, 0.6369], ["O", 0.8248, 0.0817, 0.2737], ["O", 0.7256, 0.6636, 0.7796], ["Zr", 0.7212, 0.2034, 0.8462], ["Zr", 0.4928, 0.3385, 0.5943], ["Zr", 0.2474, 0.5374, 0.7632], ["O", 0.5239, 0.8146, 0.8936], ["O", 0.3963, 0.1288, 0.5699], ["O", 0.051, 0.8841, 0.6592], ["O", 0.587, 0.6996, 0.6951], ["Pr", 0.9114, 0.1871, 0.744], ["O", 0.4478, 0.5853, 0.7861], ["O", 0.309, 0.5071, 0.4568], ["Pr", 0.8447, 0.8216, 0.7019], ["Zr", 0.0534, 0.9137, 0.8256], ["Zr", 0.5145, 0.0476, 0.6096], ["Zr", 0.4239, 0.5962, 0.6391], ["Zr", 0.7034, 0.6045, 0.2999], ["Zr", 0.2181, 0.0402, 0.6324], ["O", 0.4327, 0.4684, 0.2362], ["O", 0.0783, 0.5676, 0.756], ["Zr", 0.7629, 0.8639, 0.4449], ["O", 0.6118, 0.5009, 0.4495], ["Pr", 0.2288, 0.1203, 0.3942], ["O", 0.1339, 0.208, 0.4607], ["O", 0.3376, 0.6867, 0.7012], ["O", 0.2314, 0.023, 0.4801], ["O", 0.5116, 0.6455, 0.5623], ["O", 0.2593, 0.6288, 0.8393], ["O", 0.6548, 0.6953, 0.2478], ["O", 0.7029, 0.4511, 0.7242], ["O", 0.305, 0.115, 0.7038], ["Pr", 0.3748, 0.8763, 0.8547], ["Zr", 0.5423, 0.8598, 0.7081], ["Pr", 0.3162, 0.4964, 0.315], ["Pr", 0.7987, 0.4695, 0.4902], ["O", 0.0392, 0.2249, 0.5629], ["O", 0.6511, 0.2019, 0.499], ["O", 0.5005, 0.817, 0.6236], ["O", 0.1883, 0.2987, 0.3644], ["O", 0.9477, 0.879, 0.432], ["O", 0.1778, 0.8813, 0.8648], ["Pr", 0.9454, 0.5006, 0.3522], ["O", 0.5293, 0.4977, 0.3414], ["O", 0.2814, 0.4295, 0.6959], ["O", 0.3025, 0.9125, 0.6303], ["Pr", 0.6631, 0.8722, 0.3036], ["O", 0.7655, 0.0122, 0.4953], ["O", 0.813, 0.4128, 0.8707], ["Zr", 0.0854, 0.8057, 0.4621], ["Pr", 0.5422, 0.2136, 0.7342], ["Zr", 0.1949, 0.1733, 0.5285], ["O", 0.0831, 0.9907, 0.5659], ["O", 0.774, 0.2829, 0.7758], ["O", 0.9711, 0.7078, 0.5282], ["Pr", 0.2425, 0.7183, 0.5716], ["Pr", 0.1605, 0.7633, 0.7011], ["Zr", 0.5684, 0.3685, 0.387], ["O", 0.7965, 0.8908, 0.6163], ["O", 0.7595, 0.7577, 0.3529], ["O", 0.4858, 0.858, 0.783], ["O", 0.0366, 0.0257, 0.3258], ["Pr", 0.8702, 0.5382, 0.7868], ["O", 0.796, 0.0876, 0.8398], ["O", 0.7432, 0.9452, 0.7387], ["O", 0.5608, 0.7343, 0.4538], ["O", 0.4383, 0.7325, 0.33], ["O", 0.5872, 0.2505, 0.6391], ["O", 0.9546, 0.6318, 0.4215], ["O", 0.5419, 0.0293, 0.6902], ["O", 0.0655, 0.6346, 0.6328], ["Pr", 0.8308, 0.4659, 0.6352], ["O", 0.9579, 0.3159, 0.6659], ["O", 0.2422, 0.5145, 0.6018], ["O", 0.1645, 0.5369, 0.3782], ["O", 0.0723, 0.1597, 0.6905], ["O", 0.7409, 0.3648, 0.4009], ["Zr", 0.9722, 0.8395, 0.353], ["Zr", 0.4467, 0.0705, 0.4867], ["O", 0.6689, 0.4575, 0.5631], ["O", 0.7035, 0.0715, 0.5903], ["Zr", 0.1148, 0.3642, 0.4249], ["O", 0.1341, 0.0909, 0.7955], ["O", 0.9377, 0.3061, 0.4681], ["Pr", 0.7324, 0.1507, 0.4193], ["O", 0.4871, 0.986, 0.4267], ["O", 0.2202, 0.7506, 0.4812], ["Pr", 0.3727, 0.7437, 0.4164], ["O", 0.9423, 0.281, 0.3647], ["O", 0.4355, 0.3361, 0.764], ["O", 0.135, 0.3347, 0.7791], ["O", 0.3885, 0.352, 0.5256], ["O", 0.881, 0.9007, 0.8598], ["O", 0.5028, 0.4657, 0.6529], ["O", 0.912, 0.6728, 0.3063], ["O", 0.8791, 0.3856, 0.5603], ["Zr", 0.0003, 0.1915, 0.3081], ["Zr", 0.1192, 0.3203, 0.6349], ["Zr", 0.9067, 0.8042, 0.5792], ["O", 0.0019, 0.7825, 0.7662], ["Zr", 0.5582, 0.5269, 0.7373], ["O", 0.4549, 0.9329, 0.5404], ["Pr", 0.6491, 0.8061, 0.8195], ["H", 0.6402, 0.3314, 0.2849], ["H", 0.4106, 0.2607, 0.2995], ["H", 0.3826, 0.4293, 0.204], ["H", 0.5147, 0.559, 0.2292], ["H", 0.5217, 0.7748, 0.9274], ["H", 0.3249, 0.6126, 0.8569], ["H", 0.8835, 0.9876, 0.8638], ["H", 0.8472, 0.4528, 0.9047]]}, "definitions": "The barrier for holes is the channel's valence edge less the insulator's, and that for electrons is the insulator's conduction edge less the channel's. By our own rule, the glass's valence edge passes over one filled level for every 20 anions, which in oxides usually puts it 0.2 to 0.7 eV under the highest, and with nitrogen can put it further. Its conduction edge passes over up to as many empty levels that are spread over fewer than ten atoms.", "run_times": ["r²SCAN and HSE06 on the channel in our DFT code, 2 runs (3 to 12 atoms): 24 to 45 s each on 16 vCPUs (AMD EPYC, Intel Xeon).", "melt, quench and vibrations of the glass with PET-MAD, 6 runs (98 atoms): 1,494 to 2,670 s each on 4 vCPUs (AMD EPYC).", "r²SCAN relaxation of the glass in our DFT code, 6 runs (98 atoms): 124 to 771 s each on 16 vCPUs (AMD EPYC, Intel Xeon).", "levels of the glass in our DFT code, once with HSE06 and twice with dielectric-dependent PBE0, 6 runs (98 atoms): 216 to 422 s each on 16 vCPUs (AMD EPYC, Intel Xeon).", "melt and quench of the film with PET-MAD, 16 runs (124 atoms): 1,286 to 2,872 s each on 4 vCPUs (AMD EPYC, Intel Xeon).", "relaxation of the sheet on the film with PET-MAD and D3, 16 runs (160 atoms): 384 to 839 s each on 4 vCPUs (AMD EPYC).", "r²SCAN+rVV10 relaxation of the stack in our DFT code, 16 runs (160 atoms): 88 to 340 s each on 16 vCPUs (AMD EPYC, Intel Xeon)."]}